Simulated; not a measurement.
{"film": "NiSi", "face": "NiSi(111)", "precursor": "NiCp(NO)", "co_reactants": ["SiCl4", "H2"], "abbreviations": {"CpH": "cyclopentadiene, C5H6", "Cp": "cyclopentadienyl, C5H5"}, "about": "A calculated cycle of thermal atomic layer deposition (ALD), in growth on one face of the film itself, so it says nothing of nucleation on another material. Its values are calculated, and use a measurement only where they say so. The precursor and the process may never have been tried, and volatility wasn't calculated. * marks an adsorbed species, (g) a gas and (s) a solid. Formulas show which atoms are joined, and no multiple bonds.", "caveat": "In rev-vdW-DF2's tests of this slab with Cl, CO and an adatom, a finer k-mesh than the energies' moved an energy of adsorption by up to 0.01 eV (0.8%), a wider cell (where the site was the same) by 0.009 eV (0.7%), and more held layers by 0.03 eV (2.3%), where the percentages are of those energies' mean size.", "series": ["Thermal ALD on NiSi(111) with SiCl4 and then H2, in which the metal's precursor changes", "Thermal ALD on NiSi(111) from NiCp(NO), in which the co-reactant changes", "Thermal ALD from NiCp(NO) and SiCl4 and then H2, in which the film or its face changes"], "conditions": "NiCp(NO) at 10 Pa for 2 s, then SiCl4 at 100 Pa for 10 s, then H2 at 100 Pa for 10 s, each followed by 5 s in vacuum.", "method": {"slab": "The slab was cut from the crystal at rev-vdW-DF2's lattice (a = 5.156, b = 3.364, c = 5.600 Å), and is 8.2 Å thick, with its lowest 57% of atoms held and Ni and Si outermost. In rev-vdW-DF2 it had the lowest surface energy, by only 1 to 3%, of 39 endings of 9 low-index faces that aren't polar, each in its smallest cell, at chemical potentials midway between those of the film's equilibria with its two neighbouring solids.", "dft": "Plane-wave PAW DFT in our DFT code. Each adsorbed fragment and each step was calculated alone on a slab about 11 to 14 Å wide. Learned potentials proposed poses and paths, and rev-vdW-DF2 gave the structures and the adsorbates' harmonic vibrations. r²SCAN+rVV10, optB88-vdW and RPBE are single points on those. optB88-vdW is close kin to rev-vdW-DF2, so their agreement shows little. RPBE has no dispersion, and can leave a molecule unbound on those structures, which acts as a false barrier to its landing, so its kinetics means little for bulky precursors.", "network": "The steps were listed by rule: the loss of each ligand, the scissions of small fragments, chosen transfers of H and of ligands, and the ways to volatile products. A step outside that list may be faster. A metal complex or silane that any of our cycles doses is taken only in the pose in which it lands, even where a step makes it on the face. Some have a form that is lower by 0.2 to about 2 eV, so such a step can be far too slow. A larger ligand breaks down only by the one or two routes that a rough search with the learned potential PET-MAD found easiest, and takes H in one order. That choice matters: for one Ru precursor, adding other cycles' carbon fragments cut the growth 7 to 600 times, and the precursor's own deposition thousands of times.", "rates": "Harmonic transition-state theory, on the adsorbates' own modes less a saddle's lowest, with those under 50 cm⁻¹ raised to that, and ideal gases with their full entropy. There's no tunnelling, and equivalent paths count once. Diffusion and a molecule's landing in its adsorbed state are assumed to have no barrier. An atom joins or leaves a solid, with no barrier, as a bare adatom. On a flat face a lone one usually lies well above the solid, so the last ligand may leave more easily at a real step or island. A metal atom can also do so with one of the face's O, as at a kink, and in a further run with one halogen. Either can give etching, which may or may not be real. Where DFT's layers of a compound film's own elements, or of Al or Zn, gather into islands, atoms also pass straight between those and the solids, which can speed etching as well as growth, though a step's values are a lone adatom's. Other atoms first have to leave theirs.", "simulation": "Our own mean-field rate equations, with 15 sites a nm² and nothing fitted to measurements, ran from the clean face for up to 100 cycles. Residues can go on building up for thousands, so even a growth that isn't marked as still changing may later fall, or stop. By-products never return, one with a metal, Si or B but no C or H leaves no faster than its vapour pressure in that functional allows (where it isn't also a reactant, and the calculated solids and 100 Pa of O2 can make it up; RPBE's is often many powers of ten above the others', and can give false etching), and the face keeps its structure. In a cycle, residues stay on top and block the face, and a solid that their chemical potentials favour is only noted. The precursor was also run by itself, on the steps that all its cycles on this face share, and once more with its metal's carbides, nitrides, oxides and phosphides free to grow and one atomic layer of the film within reach. Any carbon of its own can also become graphite, with no barrier, in a third such run, and in no other. In those three its own O, and its N except on a nitride, are crowded as its other fragments are. No other solid has a surface of its own, so the model can miss the growth of an oxide that ends a real window. The cycles ended sooner only where they repeated exactly, or were very slow to integrate. Any others are marked as still changing if their deposit varied by over 5% plus 0.005 atoms a nm² in the last 30, unless they swing. A swing's mean can depend on the time steps. The metal and each calculated compound of the film's two elements can grow, with no barrier to nucleation or to mixing, though a bare metal atom reaches a compound only through its pure solid, and one atomic layer of the earlier film can react in each cycle, or in the whole of a reactant's run by itself. Many windows rest on that depth. Si or B that nothing takes up stays adsorbed, so its dose limits itself by assumption. Bare foreign adatoms that are under 1e-20 a site name no solid, unless the face also holds islands of them, or bare carbon chains.", "crowding": "A fragment's binding weakens as in DFT's layers of it, or of one with the same two or more atoms other than H, and steeply beyond the densest, which a small cell can make too sharp for a large ligand. Any other, and NH3, is raised by the layer's spreading pressure times its van der Waals footprint, and if it's volatile by at most its binding. Any attraction in DFT's layers is left out, unless single atoms gather into islands. A gas with a calculated vapour pressure counts as volatile above 1e-4 Pa, a sharp switch that can itself start or stop the growth. Only this cycle's own layers lend their curves, so another cycle on this face may crowd the same fragment differently. A molecule that may lie on top of the layer takes almost no room, so one that evaporates slowly can pile up past a layer. A metal complex's saddle is raised as its reactants are, and any other by the mean of its two sides. There are no hydrogen bonds between unlike species, so NH3 and H2O are hindered too much. In 5678 of our rev-vdW-DF2 calculations of a fragment or a saddle in a layer of another, made after this rule was chosen, the mean rise was 0.52 eV, and 0.80 eV by this rule, whose mean error was 0.50 eV (77% of the rises' mean size). 40% of those layers were of O, CO, Cl or F, and 75% on pure metals. A full layer can jam, since a step's products need their whole size in it, which can give a false lack of growth. Growth can be very sensitive to those sizes: making one residue 7% smaller cut one cycle's a hundredfold, and giving fragments that differ only in H their own sizes, in place of one, moved some onsets by over 200 K, in several functionals alike. The model also assumes that H crowds only H, that bare metal atoms crowd only each other, that a co-reactant's own O, N, halogen, Si, B, Al or Zn species crowd only each other (but for O beside a halide or oxide precursor), and that all the rest crowd each other. In DFT's layers those groups do crowd each other. The assumption stands in for a real layer's defects and for reactions on top of it, so the groups' amounts can add up to more than a real face holds. One further run has a single group. Where a layer was calculated in two cells, and its lone fragment binds more strongly in the wider one than in the narrower, that gain counts as part of the crowding here, also for the fragments that take its curve, and so isn't in the printed steps."}, "checks_against_measurements": ["This model missed our pass mark against published processes (70% of each outcome right, and temperatures within 50 K, better than guessing their median and 75% in order). So did an earlier version, whose cases guided its changes. It ran at its own doses, on flat faces, and is fitted to no case, but wasn't built blind to any. Growth counted, self-limited or not, at any temperature that the paper tried, unless one foreign solid stayed favoured. The figures are rev-vdW-DF2's. Its new cases are too few for a pass. Of 6 processes that grew the metal, it grew it in 3, but all of those are just old cases with one more dose. In 6 that grew an oxide or a nitride, it grew no metal, but nothing else either. For 7 precursors, its temperatures of decomposition were a mean 219 K from the published ones (42% of the absolute temperature; +162 K with its sign), or 120 K (23%; +40 K) if their carbon can become graphite, against 85 K for guessing their median. Many of the published ones are only upper bounds, and one is disputed. On the old cases, which are no test of the changes, it grew the metal in 19 of the 24 that did (RPBE in 4, and rev-vdW-DF2 in 2 if every adsorbate crowds every other), and wrongly in 3 of the 11 that didn't. It was off by 78 K (16%; +58 K) in 18 lowest reported temperatures of growth, against 47 K for guessing, and by 267 K (50%; +255 K) in 8 of decomposition, or 126 K (24%; +37 K) with graphite, against 86 K. Temperatures outside 50 to 650 °C count as those ends, and without graphite 9 of the 15 precursors didn't decompose below 650 °C. Most of the processes that grew the metal burn the ligands of Ru, Rh or Ir, and none confirms the model's growth from a chloride, or of a silicide or an aluminide.", "Against the tabulated enthalpies of 26 whole reactions of 12 precursors (halides, carbonyls and RuO₄), for each molecule of precursor, the mean absolute error was 1.57 eV (47% of the mean size) in rev-vdW-DF2, 1.59 (47%) in r²SCAN+rVV10, 1.94 (57%) in optB88-vdW and 1.76 (52%) in RPBE. Every one was too far uphill in every method, so the methods' spread doesn't show this error. VASP repeated three of them in all but RPBE, and was a further 0.05 to 0.36 eV uphill (2% to 13% of the error). In rev-vdW-DF2, 93 differences between them of over 0.3 eV (5.1 on average) were 15% off, and 95% had the right sign. So rev-vdW-DF2 missed our pass mark (0.5 eV and 15%). For 3 that burn two precursors' ligands, the mean absolute error was 5.53 eV (8.9% of the mean size) in rev-vdW-DF2, 4.46 (7.1%) in r²SCAN+rVV10, 5.67 (9.1%) in optB88-vdW and 4.88 (7.8%) in RPBE. So rev-vdW-DF2 missed our pass mark (the same).", "Against 15 barriers of small molecules on Ru, Rh, Ir and NiAl, derived from measurements (three are those of functionals that match molecular beams, one of them RPBE), the mean absolute error was 0.41 eV (46% of the mean size) in rev-vdW-DF2, 0.50 (55%) in r²SCAN+rVV10, 0.35 (39%) in optB88-vdW and 0.16 (18%) in RPBE. On average rev-vdW-DF2 put the 7 from the gas 0.56 eV (77%) too low, the 5 splittings on the surface 0.29 eV (31%) too low and the 3 recombinations 0.28 eV (22%) too high. In rev-vdW-DF2, 29 differences between them of over 0.2 eV (0.87 on average) were 58% off, and 86% had the right sign. So rev-vdW-DF2 missed our pass mark (0.2 eV and 25%, with differences under 50% off and 85% right in sign). RPBE met it. Trends between faces are barely tested. No measured case had a halogen, a precursor or a large ligand, or was on Mo or a silicide.", "Against 9 binding energies of H, O and small molecules on Ru, Rh and Ir, derived from measurements, the mean absolute error was 0.33 eV (29% of the mean size) in rev-vdW-DF2, 0.49 (43%) in r²SCAN+rVV10, 0.33 (29%) in optB88-vdW and 0.29 (25%) in RPBE. In rev-vdW-DF2, all of them were too strong. RPBE's error is mostly that of NH₃ and two alkanes, which it binds too weakly or not at all. In rev-vdW-DF2, 7 differences between them of over 0.2 eV (0.61 on average) were 25% off, and 100% had the right sign. So rev-vdW-DF2 missed our pass mark (0.2 eV and 25%, with differences under 50% off and 85% right in sign). Trends between faces are barely tested. No measured case had a halogen, a precursor or a large ligand, or was on Mo or a compound."], "this_network": {"fragments": 89, "steps": {"with a saddle": 127, "with no saddle on their lowest proposed path": 2, "with an estimated top": 1, "dropped, since a fragment of theirs falls apart by itself": 1}, "layers": 24}, "how_steps_are_given": "Each functional's list is the reaction energy and the barrier (electronic, in eV), and log10 of the rate constant per second at 200, 300 and 400 °C. All are for the bare face, and count from reactants that lie apart, so crowding changes them. A rate is the constant times each reactant's coverage, and a landing's is for one site at its dose's pressure. The bonds and the prefactor are rev-vdW-DF2's, and the prefactor goes with the electronic barrier at 300 °C. The lists of fastest steps rank only scissions, chosen transfers and desorption, and not additions or most other reverse steps, which may be faster.", "cycle": {"simulation": "rev-vdW-DF2's at 325 °C", "outcome": "self-limited growth, off the film's composition, with solid C favoured", "its last cycle's balance for each Ni atom, to two figures, without traces but with side reactions, which an endless supply of gas can make huge": "NiCp(NO)(g) + 2.8 H2(g) → Ni(s) + CpH(g) + 0.067 N2(g) + 0.87 NH3(g) + H2O(g)", "route": "One closed route along that cycle's net flows, for one unit of Ni. Others run beside it, so its net reaction needn't be the balance. On balance this route takes up no SiCl4.", "net": {"reaction": "NiCp(NO)(g) + 3 H2(g) → Ni(s) + CpH(g) + NH3(g) + H2O(g)", "electronic energy, and free energy at 200, 300 and 400 °C with each gas at 1 bar, in eV": {"rev-vdW-DF2": [-3.19, -2.31, -2.23, -2.15], "r²SCAN+rVV10": [-3.63, -2.75, -2.67, -2.59], "optB88-vdW": [-3.15, -2.27, -2.2, -2.11], "RPBE": [-3.1, -2.21, -2.14, -2.05]}, "agreement": "The functionals agree on the sign at 300 °C, where they differ by up to 0.53 eV, or 23% of its mean size.", "by_other_methods": {"about": "Enthalpy at 298 K, partly from measurement. The gases and the solid's free atoms are in each method, in Gaussians, with rev-vdW-DF2's vibrations. The atoms condense by their elements' measured enthalpies of sublimation (CRC Handbook, 2000), and a compound forms from its elements in rev-vdW-DF2. It has no spin–orbit coupling, whose lowering of a heavy atom would put deposition further downhill. No rate or simulation uses it. Against the tabulated enthalpies of 12 reductions of gaseous halides and oxides by H₂, the mean absolute error was 0.46 eV (20% of the mean size) in ωB97M-V, 0.55 (23%) in ωB97M(2) and 0.35 (15%) in CCSD(T). So ωB97M-V missed our pass mark (0.5 eV and 15%). On the 26 reactions by which the slabs' methods were checked, the mean absolute error was 0.72 eV (21% of the mean size) in ωB97M-V, 0.85 (25%) in ωB97M(2) and 0.32 (9.4%) in CCSD(T). On the 3 that burn ligands, the mean absolute error was 1.68 eV (2.7% of the mean size) in ωB97M-V, 1.68 (2.7%) in ωB97M(2) and 0.32 (2.1%) in CCSD(T) (on the 1 that gave a value). No scored case had Rh or Ir. The double hybrid ωB97M(2) can break down on Ni and Co complexes: it gives 4.0 eV for Ni(CO)4 → Ni + 4 CO, over twice CCSD(T)'s 1.9. No scored case had Co.", "enthalpy_at_25_°C_eV": {"CCSD(T)": -3.12, "ωB97M-V": -4.6, "ωB97M(2)": -2.67}}}, "doses": [{"dose": "NiCp(NO)", "sum": "NiCp(NO)(g) → Ni(s) + cyclo[CCCHCHCH]* + H2(g) + N* + O*", "steps": [{"step": "NiCp(NO)(g) → NiCp(NO)*", "rev-vdW-DF2": [-2.77, 0.0, 3.8, 3.8, 3.7], "r²SCAN+rVV10": [-3.27, 0.0, 3.8, 3.8, 3.7], "optB88-vdW": [-2.86, 0.0, 3.8, 3.8, 3.7], "RPBE": [-1.33, 0.0, 3.8, 3.8, 3.7]}, {"step": "NiCp(NO)* → Ni(Cp)* + NO*", "rev-vdW-DF2": [-0.96, 0.27, 10.0, 10.4, 10.8], "r²SCAN+rVV10": [-1.04, 0.36, 9.0, 9.6, 10.1], "optB88-vdW": [-0.95, 0.28, 9.8, 10.3, 10.7], "RPBE": [-0.72, 0.31, 9.5, 10.1, 10.5], "bonds_at_the_saddle": "Ni–N 2.27 Å", "log10_prefactor": 12.8}, {"step": "Ni(Cp)* → Ni(cyclo[CCHCHCHCH])* + H*", "rev-vdW-DF2": [-0.15, 1.59, -2.7, -0.2, 1.7], "r²SCAN+rVV10": [-0.31, 1.61, -3.0, -0.4, 1.5], "optB88-vdW": [-0.12, 1.62, -3.1, -0.4, 1.4], "RPBE": [-0.04, 1.89, -6.0, -2.8, -0.6], "bonds_at_the_saddle": "C–H 1.36 Å", "log10_prefactor": 13.8}, {"step": "Ni(cyclo[CCHCHCHCH])* → Ni* + cyclo[CCHCHCHCH]*", "rev-vdW-DF2": [0.21, 0.93, 3.7, 5.4, 6.5], "r²SCAN+rVV10": [0.24, 1.13, 1.6, 3.6, 5.0], "optB88-vdW": [0.18, 0.84, 4.7, 6.2, 7.2], "RPBE": [0.15, 0.96, 3.4, 5.1, 6.3], "bonds_at_the_saddle": "Ni–C 2.08 Å", "log10_prefactor": 13.5}, {"step": "cyclo[CCHCHCHCH]* → cyclo[CCCHCHCH]* + H*", "rev-vdW-DF2": [-0.51, 0.87, 5.7, 7.0, 7.9], "r²SCAN+rVV10": [-0.6, 0.93, 5.0, 6.5, 7.5], "optB88-vdW": [-0.53, 0.92, 5.1, 6.6, 7.6], "RPBE": [-0.54, 0.88, 5.5, 6.8, 7.8], "bonds_at_the_saddle": "C–H 1.49 Å", "log10_prefactor": 14.6}, {"step": "NO* → N* + O*", "rev-vdW-DF2": [-2.54, 0.16, 11.7, 11.9, 12.1], "r²SCAN+rVV10": [-2.74, 0.22, 11.0, 11.4, 11.7], "optB88-vdW": [-2.61, 0.11, 12.2, 12.3, 12.5], "RPBE": [-2.57, 0.16, 11.6, 11.9, 12.1], "bonds_at_the_saddle": "N–O 1.80 Å", "log10_prefactor": 13.3}, {"step": "2 H* → H2*", "rev-vdW-DF2": [1.15, 1.33, -0.4, 2.0, 3.7], "r²SCAN+rVV10": [1.43, 1.52, -2.3, 0.4, 2.3], "optB88-vdW": [1.15, 1.39, -1.0, 1.5, 3.2], "RPBE": [1.08, 1.35, -0.6, 1.8, 3.5], "bonds_at_the_saddle": "H–H 0.88 Å", "log10_prefactor": 13.7}, {"step": "H2* → H2(g)", "rev-vdW-DF2": [0.07, 0.07, 10.9, 10.9, 10.8], "r²SCAN+rVV10": [0.06, 0.06, 11.0, 11.0, 10.9], "optB88-vdW": [0.08, 0.08, 10.7, 10.7, 10.7], "RPBE": [-0.02, 0.0, 11.8, 11.6, 11.4], "log10_prefactor": 11.5}, {"step": "Ni* → Ni(s)", "reaction_energy_eV": {"rev-vdW-DF2": 0.51, "r²SCAN+rVV10": 0.51, "optB88-vdW": 0.49, "RPBE": 0.59}}]}, {"dose": "H2", "sum": "cyclo[CCCHCHCH]* + 4 H2(g) + N* + O* → CpH(g) + NH3(g) + H2O(g)", "steps": [{"step": "H2(g) → H2*", "times": "4", "rev-vdW-DF2": [-0.07, 0.0, 5.8, 5.7, 5.7], "r²SCAN+rVV10": [-0.06, 0.0, 5.8, 5.7, 5.7], "optB88-vdW": [-0.08, 0.0, 5.8, 5.7, 5.7], "RPBE": [0.02, 0.02, 5.8, 5.7, 5.7]}, {"step": "H2* → 2 H*", "times": "4", "rev-vdW-DF2": [-1.15, 0.18, 7.8, 8.0, 8.2], "r²SCAN+rVV10": [-1.43, 0.09, 8.8, 8.9, 8.9], "optB88-vdW": [-1.15, 0.25, 7.1, 7.5, 7.7], "RPBE": [-1.08, 0.28, 6.8, 7.2, 7.5], "bonds_at_the_saddle": "H–H 0.88 Å", "log10_prefactor": 9.6}, {"step": "cyclo[CCCHCHCH]* + H* → cyclo[CCHCHCHCH]*", "rev-vdW-DF2": [0.51, 1.38, -1.1, 1.3, 3.0], "r²SCAN+rVV10": [0.6, 1.52, -2.6, 0.1, 2.0], "optB88-vdW": [0.53, 1.45, -1.9, 0.7, 2.5], "RPBE": [0.54, 1.43, -1.6, 0.9, 2.7], "bonds_at_the_saddle": "C–H 1.49 Å", "log10_prefactor": 13.4}, {"step": "H* + O* → OH*", "times": "3", "rev-vdW-DF2": [0.51, 1.43, -1.4, 1.1, 2.9], "r²SCAN+rVV10": [0.59, 1.59, -3.1, -0.3, 1.7], "optB88-vdW": [0.56, 1.55, -2.6, 0.1, 2.1], "RPBE": [0.35, 1.47, -1.8, 0.8, 2.7], "bonds_at_the_saddle": "O–H 1.27 Å", "log10_prefactor": 13.7}, {"step": "OH* + N* → NH* + O*", "rev-vdW-DF2": [-0.67, 0.6, 6.9, 7.8, 8.5], "r²SCAN+rVV10": [-0.74, 0.64, 6.5, 7.5, 8.2], "optB88-vdW": [-0.68, 0.61, 6.8, 7.8, 8.4], "RPBE": [-0.54, 0.64, 6.5, 7.5, 8.2], "bonds_at_the_saddle": "N–H 1.25 Å, H–O 1.28 Å", "log10_prefactor": 13.1}, {"step": "NH* + H* → NH2*", "rev-vdW-DF2": [0.21, 1.08, 1.9, 3.8, 5.1], "r²SCAN+rVV10": [0.29, 1.21, 0.4, 2.6, 4.2], "optB88-vdW": [0.23, 1.15, 1.1, 3.2, 4.6], "RPBE": [0.06, 1.09, 1.8, 3.7, 5.1], "bonds_at_the_saddle": "N–H 1.45 Å", "log10_prefactor": 13.3}, {"step": "NH2* + H* → NH3*", "rev-vdW-DF2": [0.48, 1.2, -0.4, 1.7, 3.3], "r²SCAN+rVV10": [0.56, 1.34, -1.8, 0.5, 2.2], "optB88-vdW": [0.57, 1.28, -1.2, 1.1, 2.7], "RPBE": [0.49, 1.25, -1.0, 1.3, 2.9], "bonds_at_the_saddle": "N–H 1.49 Å", "log10_prefactor": 12.3}, {"step": "NH3* → NH3(g)", "rev-vdW-DF2": [1.17, 1.17, 4.2, 6.1, 7.5], "r²SCAN+rVV10": [1.38, 1.38, 1.9, 4.2, 5.8], "optB88-vdW": [1.13, 1.13, 4.6, 6.5, 7.7], "RPBE": [0.72, 0.72, 8.9, 10.0, 10.8], "log10_prefactor": 16.4}, {"step": "2 OH* → H2O* + O*", "rev-vdW-DF2": [0.89, 0.89, 2.5, 4.2, 5.5], "r²SCAN+rVV10": [0.93, 0.93, 2.0, 3.9, 5.2], "optB88-vdW": [0.95, 0.95, 1.9, 3.7, 5.0], "RPBE": [1.06, 1.06, 0.7, 2.7, 4.2], "bonds_at_the_saddle": "O–H 1.14 Å, H–O 1.34 Å", "log10_prefactor": 12.1}, {"step": "H2O* → H2O(g)", "rev-vdW-DF2": [0.6, 0.6, 9.8, 10.8, 11.4], "r²SCAN+rVV10": [0.78, 0.78, 7.8, 9.1, 10.0], "optB88-vdW": [0.56, 0.56, 10.2, 11.1, 11.6], "RPBE": [0.21, 0.21, 13.0, 13.1, 13.1], "log10_prefactor": 16.0}, {"step": "Ni(Cp)* + H* → Ni* + CpH*", "note": "Its top is the highest of several saddles.", "rev-vdW-DF2": [0.06, 1.54, -2.1, 0.6, 2.5], "r²SCAN+rVV10": [0.08, 1.72, -4.1, -1.0, 1.2], "optB88-vdW": [0.14, 1.6, -2.8, 0.1, 2.1], "RPBE": [0.3, 1.63, -3.0, -0.2, 1.9], "bonds_at_the_saddle": "Ni–C 2.07 Å, C–H 1.65 Å", "log10_prefactor": 14.1}, {"step": "CpH* → CpH(g)", "rev-vdW-DF2": [1.98, 1.98, -1.5, 2.1, 4.6], "r²SCAN+rVV10": [2.3, 2.3, -4.9, -0.7, 2.2], "optB88-vdW": [1.89, 1.89, -0.5, 2.9, 5.2], "RPBE": [0.78, 0.78, 11.3, 12.7, 13.1], "log10_prefactor": 19.5}, {"step": "Ni* + cyclo[CCHCHCHCH]* → Ni(cyclo[CCHCHCHCH])*", "rev-vdW-DF2": [-0.21, 0.72, 5.7, 6.9, 7.8], "r²SCAN+rVV10": [-0.24, 0.89, 3.8, 5.4, 6.6], "optB88-vdW": [-0.18, 0.66, 6.3, 7.4, 8.3], "RPBE": [-0.15, 0.8, 4.8, 6.2, 7.2], "bonds_at_the_saddle": "Ni–C 2.08 Å", "log10_prefactor": 13.2}, {"step": "Ni(cyclo[CCHCHCHCH])* + H* → Ni(Cp)*", "rev-vdW-DF2": [0.15, 1.74, -4.6, -1.5, 0.6], "r²SCAN+rVV10": [0.31, 1.92, -6.5, -3.1, -0.7], "optB88-vdW": [0.12, 1.74, -4.6, -1.5, 0.6], "RPBE": [0.04, 1.93, -6.6, -3.2, -0.8], "bonds_at_the_saddle": "C–H 1.36 Å", "log10_prefactor": 13.8}]}]}, "competing_reactions": {"fastest_steps_of_each_reactant_and_ligand": {"NiCp(NO)*": [{"step": "NiCp(NO)* → Ni(Cp)* + NO*", "values": "as above"}, {"step": "NiCp(NO)* → Ni(NO)* + (Cp)*", "note": "Its top is the highest of several saddles.", "rev-vdW-DF2": [-0.54, 1.15, 0.8, 2.9, 4.3], "r²SCAN+rVV10": [-0.52, 1.25, -0.2, 2.0, 3.6], "optB88-vdW": [-0.38, 1.18, 0.5, 2.6, 4.1], "RPBE": [-0.55, 1.53, -3.2, -0.4, 1.5], "bonds_at_the_saddle": "Ni–C 2.55 Å", "log10_prefactor": 13.0}, {"step": "NiCp(NO)* → Ni(cyclo[CCHCHCHCH])(NO)* + H*", "rev-vdW-DF2": [-0.09, 1.66, -3.0, -0.2, 1.8], "r²SCAN+rVV10": [-0.23, 1.68, -3.2, -0.4, 1.6], "optB88-vdW": [-0.08, 1.76, -4.0, -1.1, 1.0], "RPBE": [0.14, 1.93, -5.8, -2.5, -0.2], "bonds_at_the_saddle": "C–H 1.59 Å", "log10_prefactor": 14.4}, {"step": "NiCp(NO)* → NiCp(NO)(g)", "rev-vdW-DF2": [2.77, 2.77, -11.4, -6.4, -2.9], "r²SCAN+rVV10": [3.27, 3.27, -16.7, -10.8, -6.6], "optB88-vdW": [2.86, 2.86, -12.4, -7.2, -3.6], "RPBE": [1.33, 1.33, 3.9, 6.3, 7.9], "log10_prefactor": 17.9}], "SiCl4*": [{"step": "SiCl4* → SiCl4(g)", "rev-vdW-DF2": [0.41, 0.41, 12.0, 12.5, 12.9], "r²SCAN+rVV10": [0.44, 0.44, 11.7, 12.3, 12.7], "optB88-vdW": [0.52, 0.52, 10.8, 11.5, 12.0], "RPBE": [-0.24, 0.0, 13.0, 13.1, 13.1], "log10_prefactor": 16.1}, {"step": "SiCl4* → SiCl3* + Cl*", "rev-vdW-DF2": [-1.53, 0.52, 6.9, 7.8, 8.5], "r²SCAN+rVV10": [-1.67, 0.6, 6.0, 7.1, 7.9], "optB88-vdW": [-1.53, 0.55, 6.6, 7.6, 8.3], "RPBE": [-1.28, 0.81, 3.9, 5.3, 6.4], "bonds_at_the_saddle": "Si–Cl 2.13 Å", "log10_prefactor": 12.4}], "H2*": [{"step": "H2* → H2(g)", "values": "as above"}, {"step": "H2* → 2 H*", "values": "as above"}], "(Cp)*": [{"step": "(Cp)* → cyclo[CCHCHCHCH]* + H*", "rev-vdW-DF2": [0.35, 1.64, -2.6, 0.2, 2.2], "r²SCAN+rVV10": [0.31, 1.68, -3.1, -0.1, 1.9], "optB88-vdW": [0.28, 1.65, -2.8, 0.1, 2.1], "RPBE": [0.14, 1.78, -4.1, -1.0, 1.1], "bonds_at_the_saddle": "C–H 1.87 Å", "log10_prefactor": 14.6}, {"step": "(Cp)* → CHCHCHCHCH*", "rev-vdW-DF2": [0.45, 1.62, -3.4, -0.5, 1.6], "r²SCAN+rVV10": [0.36, 1.63, -3.6, -0.6, 1.5], "optB88-vdW": [0.39, 1.65, -3.7, -0.7, 1.4], "RPBE": [0.47, 1.68, -4.0, -1.0, 1.1], "bonds_at_the_saddle": "C–C 2.28 Å", "log10_prefactor": 13.8}], "NO*": [{"step": "NO* → N* + O*", "values": "as above"}, {"step": "NO* → NO(g)", "rev-vdW-DF2": [2.82, 2.82, -12.1, -7.0, -3.4], "r²SCAN+rVV10": [2.98, 2.98, -13.9, -8.5, -4.7], "optB88-vdW": [2.85, 2.85, -12.4, -7.2, -3.6], "RPBE": [1.91, 1.91, -2.4, 1.0, 3.4], "log10_prefactor": 17.8}]}, "the_precursor_alone": {"about": "One dose and purge of the precursor on the clean face at 400 °C, in rev-vdW-DF2's simulation.", "gases_given_off_less_taken_up_per_nm2": {"NiCp(NO)(g)": -7.1, "N2(g)": 3.4, "CpH(g)": 2.5, "H2(g)": 0.68, "C2H2(g)": 0.14}, "left_on_each_nm2": {"O*": 7.1, "Ni*": 2.7, "cyclo[CH(Si)CHCHCHCH]*": 2.5, "cyclo[CCCHCHCH]*": 1.9, "N*": 0.23, "CHCHCH*": 0.14}, "one_of_its_routes": "NiCp(NO)(g) → Ni* + 2/3 CpH(g) + 1/3 cyclo[CCCHCHCH]* + 1/2 N2(g) + O*", "steps": [{"step": "NiCp(NO)(g) → NiCp(NO)*", "values": "as above"}, {"step": "NiCp(NO)* → Ni(Cp)* + NO*", "values": "as above"}, {"step": "Ni(Cp)* → Ni* + (Cp)*", "times": "2/3", "rev-vdW-DF2": [-0.29, 1.06, 1.6, 3.6, 4.9], "r²SCAN+rVV10": [-0.38, 1.1, 1.3, 3.3, 4.7], "optB88-vdW": [-0.23, 1.04, 1.9, 3.8, 5.2], "RPBE": [-0.02, 1.24, -0.3, 2.0, 3.6], "bonds_at_the_saddle": "Ni–C 2.95 Å", "log10_prefactor": 12.9}, {"step": "Ni(Cp)* → Ni(cyclo[CCHCHCHCH])* + H*", "times": "1/3", "values": "as above"}, {"step": "Ni(cyclo[CCHCHCHCH])* → Ni* + cyclo[CCHCHCHCH]*", "times": "1/3", "values": "as above"}, {"step": "cyclo[CCHCHCHCH]* → cyclo[CCCHCHCH]* + H*", "times": "1/3", "values": "as above"}, {"step": "(Cp)* + H* → CpH*", "times": "2/3", "rev-vdW-DF2": [0.35, 1.22, 0.4, 2.6, 4.1], "r²SCAN+rVV10": [0.45, 1.38, -1.3, 1.2, 3.0], "optB88-vdW": [0.37, 1.24, 0.2, 2.4, 4.0], "RPBE": [0.32, 1.19, 0.7, 2.9, 4.4], "bonds_at_the_saddle": "C–H 1.46 Å", "log10_prefactor": 13.3}, {"step": "CpH* → CpH(g)", "times": "2/3", "values": "as above"}, {"step": "NO* → N* + O*", "values": "as above"}, {"step": "2 N* → N2*", "times": "1/2", "rev-vdW-DF2": [1.13, 2.21, -10.1, -6.0, -3.1], "r²SCAN+rVV10": [1.26, 2.37, -11.8, -7.4, -4.3], "optB88-vdW": [1.23, 2.24, -10.4, -6.2, -3.3], "RPBE": [1.17, 2.2, -9.9, -5.9, -3.0], "bonds_at_the_saddle": "N–N 2.04 Å", "log10_prefactor": 13.4}, {"step": "N2* → N2(g)", "times": "1/2", "rev-vdW-DF2": [0.29, 0.29, 13.0, 13.1, 13.1], "r²SCAN+rVV10": [0.42, 0.42, 12.9, 13.1, 13.1], "optB88-vdW": [0.25, 0.25, 13.0, 13.1, 13.1], "RPBE": [-0.59, 0.0, 13.0, 13.1, 13.1], "log10_prefactor": 15.6}]}, "by_thermodynamics": {"about": "Each reactant's most favourable overall reaction by itself or with the film, whatever its rate, among the calculated solids and this network's gases, by rev-vdW-DF2's free energy at 300 °C.", "NiCp(NO)": {"reaction": "27/2 NiSi(s) + NiCp(NO)(g) → 29/4 Ni2Si(s) + 1/4 Si3N4(s) + 1/2 SiO2(s) + 5 SiC(s) + 5/2 H2(g)", "electronic energy, and free energy at 200, 300 and 400 °C with each gas at 1 bar, in eV": {"rev-vdW-DF2": [-8.32, -9.11, -9.18, -9.25], "r²SCAN+rVV10": [-9.8, -10.59, -10.66, -10.72], "optB88-vdW": [-8.98, -9.77, -9.84, -9.9], "RPBE": [-5.87, -6.66, -6.74, -6.8]}, "agreement": "The functionals agree on the sign at 300 °C, where they differ by up to 3.92 eV, or 43% of its mean size."}, "SiCl4": "none", "H2": "none"}, "decomposition_in_the_gas": {"method": "Single points in Gaussian bases in our DFT code, on PBE0-D3(BJ) structures, for the single steps that a search with the learned potential OrbMol-v2 found likeliest. Saddles have transition-state theory's rates, and bonds that break without one a ceiling, from rejoining at every collision. The rates are for 10 Pa of the vapour in 100 Pa of N2, and are forward ones alone, so less is lost where the products rejoin. Surfaces, chains and routes of several steps aren't counted, and can be far faster. Against 5 measured rates of silanes' and aluminium alkyls' eliminations at high pressure, the rates were off by a mean factor of 18.1 in ωB97M-V, 19.8 in PBE0-D3(BJ) and 86.0 in r²SCAN-D4. As free-energy barriers, in ωB97M-V, 8 differences between them of over 0.2 eV (0.68 on average) were 29% off, and 100% had the right sign. So ωB97M-V missed our pass mark (tenfold, with differences under 50% off and 85% right in sign). No transition metal's rate was checked, nor the slowing at low pressure. These rates aren't in the simulation.", "NiCp(NO)": {"fastest_at_400_°C": "NiCp(NO) → NiCp + NO", "doubts": ["Some of these results are doubtful; see the notes after them."], "log10 of a ceiling on the calculated channels' forward rate per second at 200, 300 and 400 °C": {"ωB97M-V": [-5.5, -1.3, 1.3], "PBE0-D3(BJ)": [-10.2, -5.0, -1.4], "r²SCAN-D4": [-22.2, -14.8, -9.7], "ωB97M(2)": [-17.9, -11.3, -6.7], "CCSD(T)": [-17.3, -10.8, -6.3]}, "notes_on_the_results": {"doubts": ["ωB97M-V's energy of NiCp(NO) → NiCp + NO is 108 kJ/mol below CCSD(T)'s 351 (both electronic), so the main value is unsure."]}}, "SiCl4": {"fastest_at_400_°C": "SiCl4 → SiCl3 + Cl", "log10 of a ceiling on the calculated channels' forward rate per second at 200, 300 and 400 °C": {"ωB97M-V": [-33.7, -25.2, -19.3], "PBE0-D3(BJ)": [-31.8, -23.6, -18.0], "r²SCAN-D4": [-31.6, -23.5, -17.9], "ωB97M(2)": [-33.3, -24.9, -19.1], "CCSD(T)": [-32.7, -24.4, -18.6]}}, "H2": {"fastest_at_400_°C": "H2 → 2 H", "log10 of a ceiling on the calculated channels' forward rate per second at 200, 300 and 400 °C": {"ωB97M-V": [-39.8, -31.6, -25.8], "PBE0-D3(BJ)": [-38.0, -30.1, -24.5], "r²SCAN-D4": [-39.4, -31.3, -25.6], "ωB97M(2)": [-39.8, -31.6, -25.8], "CCSD(T)": [-40.2, -31.9, -26.1]}}}}, "simulated_growth": {"about": "Simulated every 25 °C. Growth is the metal's atoms a nm² in the last cycle, and counts from 0.15. It's unlimited, as in chemical vapour deposition, if it's over 30 or if a dose of the precursor by itself still deposits over a quarter as much after 200 to 1,900 s of it, on the shared steps, which lack any traps or routes that this cycle's add. That deposit may then still be changing, by tenfold or more. What one reactant deposits otherwise is named at about that share, and etching is a net loss of the metal. Such rates assume an endless supply of gas. Self-limited growth needn't be saturated, since the cycle may clear the residues that stop a reactant by itself. A window is where growth is self-limited, the metal's share of the deposit is within 9 at.% of the film's, the precursor doesn't go on depositing with its residues, and no foreign solid is named. One is named only if it's favoured at the end of every dose (in unlimited growth, of the precursor's), among the elements and the incomplete set of compounds, nearly all binary, that were calculated. The face also has to hold over one atom a nm² of each of its foreign elements, even if only in whole ligands, so a solid may be favoured within a window too. Of several, the one that gains most for each of its atoms is named, though another may be more stable. Wherever growth passed those tests as self-limited, up to five cycles were also run with the precursor's dose 100 times as long, and likewise with that of any co-reactant with Al or Zn. The precursor's part of a deposit is its metal, and that co-reactant's is all the rest. Unless that part was then under 4.5 atoms a nm², or under 7.5 times the usual growth, whole runs followed with the dose 10 and 100 times as long, and one that swings gives its mean. A rise from one length to the next is steep if each usual dose's length adds over 0.15 atoms a nm², and over a quarter of the usual growth. Growth doesn't count as self-limited where that part passes 45 atoms a nm² (80 for the precursor on a metal, with a co-reactant of Si or B, or with one of Al or Zn where the precursor alone deposits under 0.15) with or after a steep rise, even if it then levels off. Where the hundredfold dose gave under 45, but over 13.5 and over 22.5 times the usual growth, a dose 1,000 times as long was run too, which counts only if its own rise is steep. All those runs start from the clean face, which a longer dose can poison sooner, so a rise can be missed. The amounts are given up to 400 °C, and not for the further runs. All four functionals put every checked deposition from a halide, a carbonyl or RuO4 too far uphill, by about half of its enthalpy's mean size, so a lack of growth, or etching, may be false even where they agree.", "doubt": "The precursor's carbon has no sink in the model's main runs, so any that stays shuts the face, and limits the growth by assumption. A lack of deposition by the precursor alone, or a window's upper end, is therefore no sign that it's stable. In the other limit, if its carbon can also become graphite with no barrier, which may be too easy, the precursor alone still stops up to 650 °C in rev-vdW-DF2. Other residues, or fragments that don't reach bare C, can still shut the face, so that is no sign of stability either. Near or below the simulated amounts of N* and O*, DFT's layers rebuild the face or react, so their saturation is unsure, and a real face may go on reacting.", "rev-vdW-DF2": {"outcomes": {"50 to 100 °C": "no growth of NiSi, with solid Si3N4 favoured", "125 to 175 °C": "no growth of NiSi, with solid SiO2 favoured", "200 to 225 °C": "no growth of NiSi, with solid C favoured", "250 to 550 °C": "self-limited growth, off the film's composition, with solid C favoured", "575 to 650 °C": "self-limited growth, off the film's composition"}, "°C": [100, 150, 200, 250, 300, 350, 400], "Ni in a cycle": [0.0063, 0.017, 0.072, 0.2, 0.89, 1.4, 2.4], "Si in a cycle": [0, 0.0065, 0, 0, 0, 0, 0], "Ni from the precursor alone, with no sink for its carbon": [0, 0, 0, 0.013, 0, 0, 0], "Ni from the precursor alone, if its residues can form solids, and its carbon graphite, with no barrier": [0, 0, 0, 0.013, 0, 0, 0], "still_changing_in_the_last_cycle": "100 to 125 and 175 to 200 °C", "earlier_cycles_that_did_grow_where_the_last_doesn't,_if_ten_or_more": {"150 °C": 17, "175 °C": 12, "200 °C": 22, "225 °C": 22}, "C left in broken ligands by its first dose": [3.5, 14, 14, 16, 18, 19, 23], "at_225_°C_where_the_cycles_give_no_growth": {"left_on_each_nm2": {"Ni*": 7.8, "NiCl*": 4.7, "O*": 3.7, "Ni(cyclo[CCHCHCHCH])*": 2.4}}}, "r²SCAN+rVV10": {"outcomes": {"50 to 125 °C": "no growth of NiSi, with solid Si3N4 favoured", "150 to 175 °C": "no growth of NiSi, with solid SiO2 favoured", "200 to 250 °C": "no growth of NiSi, with solid C favoured", "275 to 525 °C": "self-limited growth, off the film's composition, with solid C favoured", "550 to 650 °C": "self-limited growth, off the film's composition"}, "°C": [100, 150, 200, 250, 300, 350, 400], "Ni in a cycle": [0, 0.017, 0.018, 0.076, 0.34, 0.94, 1.1], "Si in a cycle": [0, 0, 0.0063, 0, 0, 0, 0], "Ni from the precursor alone, with no sink for its carbon": [0, 0, 0, 0, 0.015, 0, 0], "Ni from the precursor alone, if its residues can form solids, and its carbon graphite, with no barrier": [0, 0, 0, 0, 0.015, 0, 0], "still_changing_in_the_last_cycle": "75, 150 to 175 and 250 °C", "earlier_cycles_that_did_grow_where_the_last_doesn't,_if_ten_or_more": {"150 °C": 15, "250 °C": 43}, "C left in broken ligands by its first dose": [1.2, 14, 14, 16, 18, 19, 20], "at_250_°C_where_the_cycles_give_no_growth": {"left_on_each_nm2": {"O*": 8.0, "Ni*": 7.8, "NiCl*": 4.7, "H*": 2.1}, "most_limiting_step": "The face is still slowly filling with C, of which the doses remove less than they bring."}}, "optB88-vdW": {"outcomes": {"50 to 150 °C": "no growth of NiSi, with solid Si3N4 favoured", "175 °C": "no growth of NiSi, with solid SiO2 favoured", "200 to 225 °C": "no growth of NiSi, with solid C favoured", "250 to 275 °C": "no growth of NiSi, with solid SiO2 favoured", "300 °C": "no growth of NiSi, with solid C favoured", "325 to 350 °C": "self-limited growth, off the film's composition, with solid C favoured", "375 to 450 °C": "self-limited growth, off the film's composition, with solid SiO2 favoured", "475 °C": "self-limited growth, off the film's composition", "500 to 550 °C": "self-limited growth, off the film's composition, with solid C favoured", "575 to 650 °C": "self-limited growth, off the film's composition"}, "°C": [100, 150, 200, 250, 300, 350, 400], "Ni in a cycle": [0, 0, 0, 0.026, 0.13, 0.57, 1.2], "Si in a cycle": [0, 0, 0, 0.0093, 0, 0, 0], "Ni from the precursor alone, with no sink for its carbon": [0, 0, 0, 0.015, 0, 0, 0], "Ni from the precursor alone, if its residues can form solids, and its carbon graphite, with no barrier": [0, 0, 0, 0.015, 0, 0, 0], "still_changing_in_the_last_cycle": "50, 175 and 250 to 300 °C", "earlier_cycles_that_did_grow_where_the_last_doesn't,_if_ten_or_more": {"250 °C": 12, "275 °C": 14, "300 °C": 26}, "C left in broken ligands by its first dose": [7.1, 14, 14, 16, 18, 20, 22], "at_300_°C_where_the_cycles_give_no_growth": {"left_on_each_nm2": {"O*": 13, "Ni*": 7.0, "NiCl*": 4.7, "cyclo[CCCHCHCH]*": 0.28}, "most_limiting_step": "2 OH* → H2O* + O*, in the dose and purge of H2. Its barrier on the bare face is 0.95 eV. Made ten times faster both ways, it raises the growth a few cycles later from 0.14 to 0.24, the most of 11 tried that pile up no residue. Over the last 20 of 200 more cycles the mean growth is 0.31 with that haste, and 0.15 without."}}, "RPBE": {"outcomes": {"50 to 75 °C": "no growth of NiSi, with solid Si3N4 favoured", "100 to 250 °C": "no growth of NiSi, with solid SiO2 favoured", "275 °C": "self-limited growth, off the film's composition, with solid C favoured", "300 to 550 °C": "no growth of NiSi, with solid C favoured", "575 to 650 °C": "self-limited growth, off the film's composition, with solid C favoured"}, "°C": [100, 150, 200, 250, 300, 350, 400], "Ni in a cycle": [0.008, 0, 0.0051, 0.11, 0.13, 0, 0], "Si in a cycle": [0, 0, 0, 0, 0, 0, 0], "Ni from the precursor alone, with no sink for its carbon": [0, 0.011, 0, 0.011, 0.0073, 0.0072, 0], "Ni from the precursor alone, if its residues can form solids, and its carbon graphite, with no barrier": [0, 0.011, 0, 0.011, 0.0073, 0.0072, 0], "still_changing_in_the_last_cycle": "125 to 150, 200, 275 to 325 and 550 °C", "earlier_cycles_that_did_grow_where_the_last_doesn't,_if_ten_or_more": {"150 °C": 18, "175 °C": 13, "200 °C": 12, "250 °C": 16, "300 °C": 79, "325 °C": 17, "350 °C": 12, "375 °C": 11, "400 °C": 11}, "C left in broken ligands by its first dose": [0.011, 0.55, 8.1, 14, 14, 15, 14], "at_250_°C_where_the_cycles_give_no_growth": {"left_on_each_nm2": {"Ni*": 7.8, "O*": 3.5, "Ni(Cp)*": 1.3, "H*": 0.27}}}, "rev-vdW-DF2, if every adsorbate crowds every other": {"50 to 250 °C": "no growth of NiSi, with solid Si3N4 favoured", "275 to 450 °C": "no growth of NiSi, with solid C favoured", "475 to 600 °C": "self-limited growth, off the film's composition, with solid C favoured", "625 to 650 °C": "unlimited growth, off the film's composition, with solid C favoured"}, "rev-vdW-DF2, if a metal atom can join or leave the film with one halogen, as at a kink": {"50 to 100 °C": "no growth of NiSi, with solid Si3N4 favoured", "125 to 175 °C": "no growth of NiSi, with solid SiO2 favoured", "200 to 225 °C": "no growth of NiSi, with solid C favoured", "250 to 550 °C": "self-limited growth, off the film's composition, with solid C favoured", "575 to 650 °C": "self-limited growth, off the film's composition"}}, "one_simulated_cycle": {"about": "Cycle 100 of rev-vdW-DF2's simulation at 325 °C, on each nm². Only the largest amounts are given.", "doses": [{"dose": "NiCp(NO)", "gases_given_off_less_taken_up": {"NiCp(NO)(g)": -1.1, "H2(g)": 0.82, "CpH(g)": 0.18, "N2(g)": 0.057}, "left_after_its_purge": {"Ni*": 7.8, "O*": 4.9, "NiCl*": 4.7, "cyclo[CCCHCHCH]*": 2.2, "N*": 1.0, "Ni(cyclo[CCHCHCHCH])*": 0.056}, "change_in_solids": {"Ni(s)": 1.1}}, {"dose": "SiCl4", "gases_given_off_less_taken_up": {"H2(g)": 0.027, "N2(g)": 0.017}, "left_after_its_purge": {"Ni*": 7.8, "O*": 4.9, "NiCl*": 4.7, "cyclo[CCCHCHCH]*": 2.3, "N*": 0.97}, "change_in_solids": {"Ni(s)": 0.041}}, {"dose": "H2", "gases_given_off_less_taken_up": {"H2(g)": -4.0, "H2O(g)": 1.1, "NH3(g)": 0.97, "CpH(g)": 0.94}, "left_after_its_purge": {"Ni*": 7.8, "NiCl*": 4.7, "O*": 3.8, "cyclo[CCCHCHCH]*": 1.3}, "change_in_solids": {}}]}, "simulated_window_up_to_400_°C": {"rev-vdW-DF2": "none", "r²SCAN+rVV10": "none", "optB88-vdW": "none", "RPBE": "none", "agreement": "No functional has one.", "rev-vdW-DF2, if every adsorbate crowds every other": "none", "rev-vdW-DF2, if a metal atom can join or leave the film with one halogen, as at a kink": "none", "self-limited growth, without the window's other conditions": {"rev-vdW-DF2": "250 to 400 °C", "r²SCAN+rVV10": "275 to 400 °C", "optB88-vdW": "325 to 400 °C", "RPBE": "275 °C"}}}